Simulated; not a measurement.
{"formula": "RbAgCeF6", "space_group": "P312", "property": "elastic stiffness", "method": {"name": "r²SCAN, from the stresses under strains of about 1% with the atoms relaxed, at 0 K", "program": "dft", "known_error": "In our tests of r²SCAN on semiconductors and insulators without moments, the bulk modulus was typically 6% from the measured one (167 crystals), and the shear modulus 4%, mostly too high (57)."}, "notes": ["The constants are the independent ones, in Voigt's notation, with x along a and y in the plane of a and b.", "The first three moduli are a polycrystal's, as Hill's means of Reuss's and Voigt's bounds, and they give the sound speeds and the Debye temperature. The hydrostatic bulk modulus is a single crystal's, in the limit of zero pressure. The minimum conductivity is Cahill's estimate of what vibrations alone would carry in the same solid fully disordered, at high temperature, and isn't the crystal's.", "An elastically stable crystal can still have unstable vibrations.", "The remaining notes are on the crystal's structure and ground state.", "r²SCAN puts Cu's and Ag's filled d levels too high, so such a compound's gap is typically 1 to 2 eV too narrow, and can close."], "caution": "Some of these results are doubtful; see the notes after them.", "values": {"bulk_modulus_GPa": 20.2, "shear_modulus_GPa": 5.3, "young_modulus_GPa": 14.5, "poisson_ratio": 0.38, "elastically_stable": true, "elastic_constants_GPa": {"C11": 32.8, "C12": 25.8, "C13": 17.4, "C33": 17.7, "C44": 10.7, "C15": -2.6}, "density_g_per_cm3": 3.86, "hydrostatic_bulk_modulus_GPa": 17.7, "bulk_modulus_bounds_GPa": [17.7, 22.7], "shear_modulus_bounds_GPa": [4.0, 6.5], "universal_anisotropy_index": 3.3, "bulk_over_shear_modulus": 3.84, "young_moduli_along_x_y_z_GPa": [9.3, 9.3, 7.4], "linear_compressibilities_along_x_y_z_per_TPa": [0.69, 0.69, 55.1], "longitudinal_sound_speed_km_per_s": 2.66, "transverse_sound_speed_km_per_s": 1.17, "mean_sound_speed_km_per_s": 1.32, "debye_temperature_K": 141, "minimum_lattice_thermal_conductivity_W_per_m_K": 0.36}, "structure": {"cell": {"a": 6.191, "c": 5.795}, "sites": [["Rb", "1a", 0, 0, 0], ["Ag", "1d", "1/3", "2/3", 0.5], ["Ce", "1f", "2/3", "1/3", 0.5], ["F", "6l", 0.3818, 0.0345, 0.7077]], "relaxed_in": "r²SCAN", "starting_structure": "a calculated one from the Alexandria database"}, "ground_state": {"method": "r²SCAN", "program": "dft", "energy_above_hull_meV_per_atom": 83, "magnetic_order": "none"}, "notes_on_the_results": {"notes": ["The crystal is so anisotropic that its polycrystal's shear modulus, and what follows from that, is only a rough guide.", "The remaining notes are on the crystal's structure and ground state.", "The crystal's relaxation began in space group C2 with 9 atoms in the primitive cell, and ended within 0.03 Å of the higher symmetry of space group P312."]}, "run_times": {"this_property": ["r²SCAN relaxation in a fixed cell for the elastic constants, 9 runs (9 atoms, 90 k-points): from 10 s (1 step) to 34 s (5 steps) on 16 vCPUs (Intel Xeon), summing to 3.2 min."]}}